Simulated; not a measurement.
{"formula": "Na4SbI", "space_group": "I4_1/amd", "property": "electric field gradients and quadrupole couplings", "method": {"name": "r²SCAN+rVV10", "program": "dft", "known_error": "In our tests on 74 crystals, 83 quadrupole couplings of various elements lay typically 10% from the measured ones, and within 25% four times in five, though small ones can be far off."}, "notes": ["The gradients are for atoms at rest. Vzz is the tensor's principal value of largest size. A coupling is the size of eQVzz/h, for the isotope's tabulated quadrupole moment Q (Stone, IAEA, INDC(NDS)-0833, 2021).", "Spin–orbit coupling is left out, which can move the gradients at and beside Sb and I. In our tests it moved some heavy elements' by next to nothing, and Bi's in Bi₂Se₃ by over half.", "The remaining notes are on the crystal's structure and ground state.", "Without spin–orbit coupling, a narrow gap in r²SCAN+rVV10 of a compound of Sb, Te, Hg or Tl can be too wide as well as too narrow."], "structure": {"origin_choice": 2, "cell": {"a": 7.393, "c": 14.823}, "sites": [["Na", "16f", 0.2203, 0, 0], ["Sb", "4a", 0, 0.75, 0.125], ["I", "4b", 0, 0.25, 0.375]], "relaxed_in": "r²SCAN+rVV10", "starting_structure": "a calculated one from the Alexandria database"}, "values": {"sites": {"Na": {"Vzz_1e21_V_per_m2": -1.46, "asymmetry": 0.38, "isotope": "23Na", "quadrupole_coupling_size_MHz": 3.68, "highest_NQR_line_MHz": 1.88}, "Sb": {"Vzz_1e21_V_per_m2": -2.79, "asymmetry": 0.0, "isotope": "121Sb", "quadrupole_coupling_size_MHz": 36.6, "highest_NQR_line_MHz": 11.0}, "I": {"Vzz_1e21_V_per_m2": 0.72, "asymmetry": 0.0, "Vzz_axis": "along c", "isotope": "127I", "quadrupole_coupling_size_MHz": 12.0, "highest_NQR_line_MHz": 3.61}}}, "ground_state": {"method": "r²SCAN+rVV10", "program": "dft", "energy_above_hull_meV_per_atom": 54, "magnetic_order": "none"}, "notes_on_the_results": {"notes": ["By Löwdin's projections, I's p orbital along the axis of Vzz holds 1.89 electrons, and the two across it 1.89 each on average. These counts move charge from anions to cations, so they compare only between sites with like neighbours, and to about 0.03 electron. In our tests an imbalance of under 0.2 electron followed the gradient poorly."]}, "run_times": {"this_property": ["r²SCAN+rVV10 single point with electric field gradients (12 atoms, 5×5×5 k-mesh): 12 s on 4 vCPUs (AMD EPYC).", "r²SCAN+rVV10 single point (12 atoms, 5×5×5 k-mesh): 16 s on 4 vCPUs (AMD EPYC).", "Together these used 1.9 vCPU-minutes."]}}